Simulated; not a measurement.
{"formula": "K2AgNbS4", "space_group": "Fddd", "property": "lattice thermal conductivity", "of": {"temperature_K": 300}, "method": {"name": "harmonic phonons by finite displacements in r²SCAN+rVV10", "program": "Our DFT code for the forces and phonopy 4.13 for the interpolation, with our own scripts for the force constants and sums", "known_error": "In our tests of r²SCAN, 11 of 136 crystals with a measured structure had an imaginary mode, and in 7 crystals whose lowest mode was at 20i to 73i cm⁻¹, VASP's lay within 9 cm⁻¹ of it."}, "notes": ["The remaining notes are on the crystal's structure and ground state.", "r²SCAN+rVV10 puts Cu's and Ag's filled d levels too high, so such a compound's gap is typically 0.6 to 1.1 eV too narrow, and can close."], "caution": "Some of these results are doubtful; see the notes after them.", "values": {"conductivity_W_per_m_K": null}, "structure": {"origin_choice": 2, "cell": {"a": 5.889, "b": 13.079, "c": 22.374}, "sites": [["K", "16g", 0.125, 0.125, 0.4434], ["Ag", "8a", 0.125, 0.125, 0.125], ["Nb", "8b", 0.125, 0.125, 0.625], ["S", "32h", 0.0904, 0.2701, 0.9343]], "relaxed_in": "r²SCAN+rVV10", "starting_structure": "a measured one from the Crystallography Open Database"}, "ground_state": {"method": "r²SCAN+rVV10", "program": "our DFT code", "energy_above_hull_meV_per_atom": 0, "magnetic_order": "none"}, "notes_on_the_results": {"notes": ["No conductivity was calculated, since the Boltzmann equation needs every phonon to be real.", "There are imaginary modes at 1 of the 5 wavevectors that were calculated. The lowest calculated mode is 22i cm⁻¹ at Γ. It has 50% of its kinetic energy on K and 42% on S. K moves furthest. So the crystal would probably distort at 0 K, unless zero-point motion prevents it. Heat can make such a structure stable, which harmonic phonons can't show."]}, "run_times": {"this_property": ["Our DFT code, r²SCAN+rVV10 single point, 60 runs: from 11 s (16 atoms, 96 k-points) to 62 s (32 atoms, 48 k-points) on 16 vCPUs, summing to 34 min.", "Our DFT code, r²SCAN DFPT permittivity and Born charges with their ground state (16 atoms, 48 k-points, further k-points of its own for the field's response): 16 s on 16 vCPUs (AMD EPYC).", "phonopy, phonon spectrum and thermal properties from given force constants (16 atoms): 6 s on 4 vCPUs (AMD EPYC).", "phonopy, phonon density of states from given force constants (16 atoms): 3 s on 4 vCPUs (AMD EPYC).", "Together these used 9.1 vCPU-hours."]}}